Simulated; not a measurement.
{"material": "amorphous B₂Si₂O₇ on monolayer MoTe₂", "family": "amorphous insulators on monolayer channels", "design": {"channel": "MoTe2", "host": "Si", "guest": "B", "share": 0.5, "nitrogen": 0}, "what": "one periodic stack of amorphous B₂Si₂O₇ and monolayer MoTe₂, with two interfaces", "formula": "Mo12B30H8O109Si30Te24", "method": "A stack is periodic, with one perfect trigonal prismatic sheet of 12 formula units between the two faces of a film of the insulator. The film was melted and quenched alone by the learned potential PET-MAD, with every mass set to 25 u, and four hydrogens on each face, which extra anions balance (two H₂O in an oxide). Restraints kept it within 21 Å, the anions apart, and each hydrogen on an anion near its face. That potential, with D3's dispersion, laid the sheet on the film and set the stack's height. Then r²SCAN+rVV10 relaxed its atoms for up to about eight steps at Γ, and r²SCAN at one other k-point lined up the sheet and the film's middle by the potentials at their atoms. The insulator's edges are medians over 6 cells of the glass alone, which PET-MAD quenched and r²SCAN relaxed. They are from PBE0 with 1/ε∞ of exact exchange, in one snapshot of PET-MAD's zero-point and 300 K vibrations. The sheet is cut from the 2H crystal, as r²SCAN+rVV10 relaxes that. Its edges are the free sheet's in HSE06, each moved as spin–orbit coupling moves r²SCAN's. The code is our DFT code, but for the crystal, the spin–orbit shifts and the glass's ε∞, which are VASP's.", "check_against_measurements": {"summary": "This method failed its check, against 20 barriers for holes by photoemission on MoS₂ and WS₂ of one or more layers. A change of insulator was 1.31 eV off (root mean square), where 0.5 was allowed and predicting no change gives 1.28. The values were 1.0 eV off, and the worst, one each of TiO₂ and ZnO, 2.5 eV. Three changes of channel on silica were 0.95 eV off, against 0.57. Six conduction edges by internal photoemission were from 0.4 eV too low to 1.4 eV too high. These figures are from before hydrogen was tethered to the anions in the melt. The channel's gap, which the barrier for electrons subtracts, is unchecked, as are the density, the permittivity and the bonds.", "properties": {}}, "caveats": ["The barriers rest on the dipoles of the film's faces, which the potential and the assumed amount of hydrogen set, and the standard errors leave that out. The potential feels no long-range field, and nothing keeps a film unpolarised. So a stack's barriers are for the film's middle, between faces whose own can differ by 2 eV. An insulator that is grown on a sheet may meet it quite differently, and its screening of the sheet's gap isn't included.", "A stack has a gap if r²SCAN gives it over 0.3 eV at its one k-point. The others are averaged in, and the mean is unsound if they are the majority.", "By our own rule, a cell is partly crystallised if its cations' strongest Bragg peak is over half a perfect crystal's. Glassy ones have 0.15 to 0.4 of it, and some lie between.", "The hybrid's gaps of these glasses can miss those of real films by about 2 eV either way. Silica's is 9.9 eV against a measured 8.9 (Afanas'ev and Stesmans, 2000).", "The quick quench leaves defects in some films, such as molecules of water, or silicon with under four anions."], "against_photoemission": "This very pair wasn't compared. In the check's SiO₂ on multilayer MoTe₂, the insulator's conduction edge over the channel's valence edge is 0.28 eV below one group's measured value. This design may miss by another amount.", "this_stack": {"electron_barrier_ev": 1.167, "hole_barrier_ev": 7.886, "r2scan_gap_at_one_k_point_ev": 1.514}, "mean_of_all_stacks": {"electron_barrier_ev": 2.542, "hole_barrier_ev": 6.511, "percent_with_a_gap": 100.0}, "partly_crystallised": false, "strongest_bragg_peak_of_the_cations": 0.155, "closest_pair_across_without_hydrogen": {"atoms": "Te–B", "angstrom": 2.98}, "hydrogens_on_no_anion": 0, "oxygens_with_two_or_more_hydrogens": 0, "silicons_with_under_four_anions": 0, "quench_ps": 13.8, "structure_from_learned_potential": {"lattice_angstrom": [[12.271, 0.0, 0.0], [-6.135, 10.627, 0.0], [0.0, 0.0, 28.72]], "sites_fractional": [["Mo", 0.1576, 0.6594, 0.0543], ["Te", 0.824, 0.3253, 0.9919], ["Te", 0.8219, 0.3257, 0.1175], ["Mo", 0.3232, 0.9925, 0.055], ["Te", 0.9897, 0.6594, 0.9922], ["Te", 0.9909, 0.6605, 0.1159], ["Mo", 0.1574, 0.1592, 0.0567], ["Te", 0.8225, 0.8273, 0.9931], ["Te", 0.8228, 0.8238, 0.1186], ["Mo", 0.3234, 0.4929, 0.0556], ["Te", 0.9863, 0.1555, 0.9963], ["Te", 0.9897, 0.16, 0.1189], ["Mo", 0.4902, 0.8265, 0.0552], ["Te", 0.1561, 0.4906, 0.9922], ["Te", 0.1566, 0.4939, 0.1178], ["Mo", 0.4894, 0.3258, 0.0549], ["Te", 0.1563, 0.9931, 0.9931], ["Te", 0.1573, 0.992, 0.1184], ["Mo", 0.6563, 0.6592, 0.0551], ["Te", 0.3215, 0.3255, 0.993], ["Te", 0.3247, 0.3269, 0.1184], ["Mo", 0.8201, 0.9902, 0.0576], ["Te", 0.4894, 0.6589, 0.9925], ["Te", 0.4905, 0.6601, 0.1179], ["Mo", 0.6567, 0.1595, 0.0548], ["Te", 0.3246, 0.8268, 0.992], ["Te", 0.3226, 0.8257, 0.1176], ["Mo", 0.8223, 0.4915, 0.0545], ["Te", 0.4899, 0.1591, 0.9921], ["Te", 0.4898, 0.1593, 0.1173], ["Mo", 0.99, 0.8275, 0.0551], ["Te", 0.656, 0.492, 0.9921], ["Te", 0.6561, 0.4923, 0.1171], ["Mo", 0.9891, 0.3267, 0.0559], ["Te", 0.6582, 0.9926, 0.9927], ["Te", 0.6538, 0.993, 0.1187], ["O", 0.387, 0.539, 0.7228], ["O", 0.0628, 0.8334, 0.2689], ["O", 0.5383, 0.3516, 0.5006], ["O", 0.8328, 0.7604, 0.2987], ["O", 0.6238, 0.0126, 0.4925], ["O", 0.0799, 0.8254, 0.6018], ["O", 0.4989, 0.2572, 0.6275], ["B", 0.9512, 0.0412, 0.3781], ["B", 0.0245, 0.4397, 0.7232], ["O", 0.8447, 0.6459, 0.5921], ["O", 0.4527, 0.7901, 0.4128], ["O", 0.2464, 0.9361, 0.6549], ["B", 0.9488, 0.0597, 0.5711], ["O", 0.401, 0.153, 0.5486], ["Si", 0.4696, 0.6185, 0.6788], ["Si", 0.8057, 0.8062, 0.3481], ["O", 0.0621, 0.1439, 0.3903], ["O", 0.8256, 0.1168, 0.6722], ["B", 0.6861, 0.1411, 0.494], ["O", 0.4638, 0.1125, 0.697], ["O", 0.4782, 0.8937, 0.5519], ["O", 0.3049, 0.0291, 0.8699], ["O", 0.4209, 0.6496, 0.4721], ["O", 0.42, 0.555, 0.5443], ["O", 0.4113, 0.5249, 0.6344], ["O", 0.2151, 0.8607, 0.8153], ["O", 0.9967, 0.6592, 0.6658], ["Si", 0.3788, 0.2181, 0.5942], ["O", 0.44, 0.4029, 0.808], ["O", 0.6805, 0.457, 0.3486], ["O", 0.3126, 0.1788, 0.2526], ["B", 0.1303, 0.1244, 0.6179], ["O", 0.537, 0.2273, 0.2301], ["Si", 0.7615, 0.5621, 0.3886], ["O", 0.054, 0.9432, 0.7992], ["B", 0.8478, 0.5213, 0.2201], ["O", 0.6194, 0.0332, 0.8756], ["B", 0.5003, 0.9446, 0.5087], ["Si", 0.4856, 0.9057, 0.3782], ["O", 0.5751, 0.1793, 0.8344], ["O", 0.1983, 0.1569, 0.8992], ["O", 0.432, 0.8565, 0.3268], ["Si", 0.4719, 0.8723, 0.6804], ["B", 0.0137, 0.0241, 0.811], ["O", 0.3953, 0.5826, 0.3918], ["Si", 0.0598, 0.2879, 0.6037], ["Si", 0.5882, 0.6265, 0.5434], ["O", 0.3646, 0.3381, 0.578], ["O", 0.8031, 0.2072, 0.4757], ["O", 0.249, 0.3352, 0.3864], ["O", 0.2495, 0.3245, 0.765], ["O", 0.2423, 0.1259, 0.6174], ["O", 0.9523, 0.2436, 0.8094], ["O", 0.191, 0.4155, 0.5877], ["O", 0.0053, 0.0499, 0.8571], ["Si", 0.3069, 0.1602, 0.8667], ["B", 0.1771, 0.2141, 0.3702], ["O", 0.278, 0.0008, 0.3142], ["O", 0.8775, 0.785, 0.6626], ["B", 0.356, 0.5528, 0.5005], ["O", 0.8461, 0.2078, 0.8926], ["Si", 0.9681, 0.628, 0.7211], ["B", 0.7407, 0.867, 0.5748], ["O", 0.7056, 0.4937, 0.4376], ["Si", 0.527, 0.4047, 0.8523], ["B", 0.3188, 0.9499, 0.8388], ["O", 0.2796, 0.1874, 0.8133], ["O", 0.7299, 0.854, 0.6217], ["O", 0.9346, 0.6067, 0.3034], ["O", 0.9864, 0.1837, 0.563], ["B", 0.0386, 0.4621, 0.405], ["O", 0.6094, 0.5893, 0.4926], ["O", 0.6235, 0.5604, 0.5844], ["O", 0.241, 0.4521, 0.4955], ["B", 0.7298, 0.9695, 0.3653], ["Si", 0.5791, 0.4636, 0.4644], ["O", 0.1281, 0.4227, 0.7228], ["Si", 0.3295, 0.9808, 0.7017], ["B", 0.4832, 0.6719, 0.247], ["O", 0.0208, 0.4389, 0.8637], ["O", 0.0583, 0.2309, 0.9037], ["Si", 0.3361, 0.4484, 0.5898], ["O", 0.9527, 0.5115, 0.2133], ["O", 0.1206, 0.2224, 0.6372], ["O", 0.4423, 0.7316, 0.6702], ["B", 0.2048, 0.8761, 0.6137], ["B", 0.325, 0.3052, 0.7948], ["Si", 0.4121, 0.8558, 0.2715], ["Si", 0.392, 0.4503, 0.3861], ["O", 0.4649, 0.4292, 0.4289], ["Si", 0.9211, 0.714, 0.274], ["O", 0.0266, 0.0294, 0.5956], ["O", 0.1454, 0.4968, 0.4314], ["Si", 0.4991, 0.2056, 0.5053], ["Si", 0.3166, 0.1474, 0.3065], ["O", 0.2848, 0.8654, 0.5827], ["Si", 0.0125, 0.629, 0.3516], ["B", 0.6742, 0.3006, 0.8327], ["Si", 0.5453, 0.3925, 0.3228], ["O", 0.4284, 0.9882, 0.4001], ["O", 0.6208, 0.6726, 0.6829], ["B", 0.9136, 0.3002, 0.4599], ["Si", 0.8993, 0.3025, 0.8496], ["O", 0.8363, 0.9683, 0.5537], ["O", 0.7028, 0.2362, 0.6536], ["O", 0.9114, 0.615, 0.3908], ["O", 0.7433, 0.6838, 0.3819], ["Si", 0.2558, 0.4544, 0.75], ["B", 0.7193, 0.473, 0.6943], ["O", 0.2377, 0.9856, 0.7406], ["O", 0.9558, 0.3196, 0.6243], ["O", 0.8547, 0.637, 0.2269], ["O", 0.4327, 0.9604, 0.8335], ["B", 0.9058, 0.1363, 0.7846], ["O", 0.436, 0.1324, 0.4566], ["O", 0.7956, 0.3314, 0.8264], ["O", 0.9079, 0.348, 0.7081], ["O", 0.8493, 0.0586, 0.3777], ["O", 0.5793, 0.4259, 0.2656], ["O", 0.023, 0.3298, 0.4838], ["B", 0.1356, 0.4259, 0.4696], ["O", 0.604, 0.9537, 0.706], ["Si", 0.9535, 0.7333, 0.6304], ["B", 0.5479, 0.0604, 0.8484], ["O", 0.038, 0.5513, 0.7372], ["O", 0.3654, 0.8727, 0.7134], ["O", 0.6491, 0.3981, 0.8361], ["B", 0.422, 0.0173, 0.4454], ["Si", 0.5733, 0.2363, 0.6709], ["O", 0.7912, 0.0871, 0.7624], ["O", 0.4591, 0.2421, 0.3281], ["O", 0.4655, 0.4589, 0.338], ["O", 0.0526, 0.5261, 0.3644], ["O", 0.3533, 0.563, 0.8788], ["Si", 0.1325, 0.8845, 0.7767], ["O", 0.1362, 0.7677, 0.3453], ["O", 0.6272, 0.2006, 0.5141], ["O", 0.737, 0.4115, 0.2178], ["O", 0.7057, 0.5082, 0.6498], ["O", 0.9711, 0.0731, 0.7778], ["O", 0.9369, 0.9248, 0.368], ["B", 0.7256, 0.5697, 0.6089], ["Si", 0.7549, 0.8005, 0.6697], ["O", 0.6287, 0.3542, 0.7073], ["O", 0.2145, 0.1672, 0.335], ["B", 0.4196, 0.6719, 0.4244], ["B", 0.6172, 0.3445, 0.2343], ["B", 0.3103, 0.55, 0.8393], ["O", 0.4695, 0.9318, 0.6303], ["O", 0.7869, 0.903, 0.7099], ["O", 0.57, 0.5326, 0.8813], ["O", 0.431, 0.7402, 0.25], ["O", 0.6495, 0.7746, 0.5469], ["O", 0.2648, 0.5346, 0.7976], ["Si", 0.8436, 0.2553, 0.6641], ["Si", 0.7528, 0.0142, 0.7134], ["B", 0.4075, 0.8959, 0.5885], ["O", 0.2651, 0.8146, 0.2646], ["O", 0.5098, 0.9778, 0.2431], ["B", 0.0851, 0.146, 0.8856], ["O", 0.0309, 0.7545, 0.7518], ["O", 0.5307, 0.6046, 0.243], ["O", 0.8145, 0.547, 0.7242], ["O", 0.4378, 0.28, 0.8839], ["O", 0.7064, 0.8577, 0.3444], ["O", 0.9236, 0.3671, 0.4197], ["O", 0.6367, 0.9946, 0.3744], ["Si", 0.1863, 0.8573, 0.2988], ["O", 0.4054, 0.9359, 0.4815], ["H", 0.5675, 0.4965, 0.2529], ["H", 0.3935, 0.196, 0.2377], ["H", 0.0299, 0.5909, 0.2153], ["H", 0.5138, 0.0593, 0.2416], ["H", 0.9649, 0.2093, 0.8998], ["H", 0.7075, 0.1028, 0.8831], ["H", 0.5042, 0.5547, 0.884], ["H", 0.0793, 0.4279, 0.8827]]}, "structure_after_r2scan": {"lattice_angstrom": [[12.271, 0.0, 0.0], [-6.135, 10.627, 0.0], [0.0, 0.0, 28.72]], "sites_fractional": [["Mo", 0.0871, 0.6108, 0.0588], ["Te", 0.7473, 0.2757, 0.9954], ["Te", 0.7484, 0.2761, 0.1226], ["Mo", 0.2429, 0.9394, 0.0599], ["Te", 0.9138, 0.6106, 0.9982], ["Te", 0.9131, 0.6103, 0.117], ["Mo", 0.0862, 0.1111, 0.0605], ["Te", 0.7463, 0.7773, 0.9964], ["Te", 0.749, 0.7767, 0.1241], ["Mo", 0.2455, 0.441, 0.0604], ["Te", 0.9108, 0.106, 0.0003], ["Te", 0.914, 0.1107, 0.1211], ["Mo", 0.4147, 0.7828, 0.0604], ["Te", 0.0827, 0.4433, 0.9962], ["Te", 0.0817, 0.4438, 0.1224], ["Mo", 0.4147, 0.2818, 0.0607], ["Te", 0.0817, 0.9458, 0.9962], ["Te", 0.081, 0.9436, 0.1236], ["Mo", 0.5872, 0.6106, 0.0606], ["Te", 0.2495, 0.2794, 0.9976], ["Te", 0.2483, 0.278, 0.124], ["Mo", 0.7407, 0.9368, 0.0611], ["Te", 0.4167, 0.6122, 0.9995], ["Te", 0.4161, 0.6121, 0.1215], ["Mo", 0.5858, 0.1102, 0.0598], ["Te", 0.2495, 0.7787, 0.996], ["Te", 0.2463, 0.7768, 0.1232], ["Mo", 0.7409, 0.4363, 0.0591], ["Te", 0.4146, 0.1113, 0.9991], ["Te", 0.4144, 0.1097, 0.1213], ["Mo", 0.9144, 0.7843, 0.0592], ["Te", 0.5796, 0.4431, 0.9964], ["Te", 0.5819, 0.4431, 0.1237], ["Mo", 0.9141, 0.2812, 0.0593], ["Te", 0.5812, 0.9434, 0.9967], ["Te", 0.5802, 0.9445, 0.1241], ["O", 0.393, 0.5452, 0.7211], ["O", 0.0936, 0.8595, 0.2736], ["O", 0.5599, 0.3696, 0.5007], ["O", 0.8605, 0.7859, 0.2991], ["O", 0.6336, 0.0237, 0.4911], ["O", 0.0889, 0.8277, 0.604], ["O", 0.5036, 0.2508, 0.6285], ["B", 0.9782, 0.0617, 0.3793], ["B", 0.0323, 0.4405, 0.7218], ["O", 0.855, 0.6474, 0.5941], ["O", 0.4673, 0.8051, 0.4172], ["O", 0.2565, 0.9419, 0.6561], ["B", 0.9533, 0.0595, 0.5686], ["O", 0.4224, 0.1654, 0.5462], ["Si", 0.4792, 0.6229, 0.6781], ["Si", 0.8338, 0.8274, 0.349], ["O", 0.09, 0.167, 0.3887], ["O", 0.8358, 0.117, 0.6722], ["B", 0.7019, 0.1521, 0.491], ["O", 0.4729, 0.1103, 0.6986], ["O", 0.4894, 0.9073, 0.5511], ["O", 0.3191, 0.0389, 0.8675], ["O", 0.4306, 0.6563, 0.4736], ["O", 0.4298, 0.5537, 0.5437], ["O", 0.4207, 0.5304, 0.6331], ["O", 0.2117, 0.8614, 0.8182], ["O", 0.0047, 0.6589, 0.6674], ["Si", 0.3903, 0.2187, 0.5929], ["O", 0.4456, 0.4009, 0.8002], ["O", 0.7072, 0.4763, 0.3502], ["O", 0.3449, 0.1873, 0.2527], ["B", 0.138, 0.1204, 0.6129], ["O", 0.5772, 0.2515, 0.2353], ["Si", 0.79, 0.5816, 0.3896], ["O", 0.0537, 0.9463, 0.7943], ["B", 0.8829, 0.5538, 0.2185], ["O", 0.6312, 0.0361, 0.8608], ["B", 0.5108, 0.9593, 0.508], ["Si", 0.5086, 0.9193, 0.3805], ["O", 0.5757, 0.1793, 0.8226], ["O", 0.2033, 0.158, 0.8964], ["O", 0.4613, 0.868, 0.3293], ["Si", 0.4838, 0.8775, 0.6799], ["B", 0.0239, 0.0348, 0.8074], ["O", 0.4202, 0.6026, 0.3925], ["Si", 0.0682, 0.2864, 0.6023], ["Si", 0.5979, 0.6309, 0.5454], ["O", 0.377, 0.3406, 0.579], ["O", 0.8187, 0.2125, 0.4725], ["O", 0.2769, 0.3561, 0.3859], ["O", 0.2556, 0.3215, 0.7579], ["O", 0.2487, 0.1197, 0.6105], ["O", 0.9744, 0.2669, 0.8016], ["O", 0.1998, 0.4145, 0.5864], ["O", 0.0134, 0.0588, 0.8528], ["Si", 0.3141, 0.1665, 0.8644], ["B", 0.205, 0.2364, 0.3683], ["O", 0.3043, 0.0218, 0.321], ["O", 0.8865, 0.7871, 0.6642], ["B", 0.3678, 0.5542, 0.4997], ["O", 0.852, 0.2186, 0.8823], ["Si", 0.9746, 0.6268, 0.723], ["B", 0.7459, 0.8712, 0.577], ["O", 0.7313, 0.5154, 0.439], ["Si", 0.5361, 0.409, 0.8448], ["B", 0.3235, 0.9541, 0.8374], ["O", 0.281, 0.188, 0.8104], ["O", 0.7468, 0.864, 0.6238], ["O", 0.9575, 0.6315, 0.306], ["O", 0.9933, 0.1842, 0.561], ["B", 0.0565, 0.4707, 0.4027], ["O", 0.6298, 0.6063, 0.4943], ["O", 0.6348, 0.5634, 0.585], ["O", 0.255, 0.4516, 0.4934], ["B", 0.7551, 0.9862, 0.3702], ["Si", 0.6033, 0.4832, 0.4647], ["O", 0.1364, 0.4254, 0.718], ["Si", 0.3375, 0.9795, 0.7037], ["B", 0.5192, 0.7047, 0.2479], ["O", 0.0159, 0.4574, 0.8539], ["O", 0.055, 0.2215, 0.9075], ["Si", 0.3454, 0.4491, 0.5896], ["O", 0.986, 0.5394, 0.2176], ["O", 0.1302, 0.218, 0.6336], ["O", 0.4595, 0.7398, 0.6672], ["B", 0.2146, 0.8812, 0.6153], ["B", 0.3296, 0.3026, 0.7895], ["Si", 0.4468, 0.8851, 0.2739], ["Si", 0.4192, 0.4716, 0.3858], ["O", 0.4891, 0.4503, 0.4297], ["Si", 0.951, 0.7406, 0.2749], ["O", 0.0321, 0.0269, 0.591], ["O", 0.162, 0.5025, 0.43], ["Si", 0.5206, 0.2235, 0.5032], ["Si", 0.3459, 0.1665, 0.3074], ["O", 0.2948, 0.8725, 0.5835], ["Si", 0.038, 0.6476, 0.3525], ["B", 0.6769, 0.2998, 0.8208], ["Si", 0.5738, 0.4146, 0.3226], ["O", 0.4512, 0.0044, 0.4002], ["O", 0.6302, 0.6742, 0.6822], ["B", 0.9295, 0.3026, 0.4557], ["Si", 0.9049, 0.3147, 0.8407], ["O", 0.8375, 0.9695, 0.5529], ["O", 0.7099, 0.2334, 0.6526], ["O", 0.9389, 0.6307, 0.3935], ["O", 0.7752, 0.7053, 0.383], ["Si", 0.2607, 0.4529, 0.7474], ["B", 0.7269, 0.4708, 0.6949], ["O", 0.2449, 0.9819, 0.742], ["O", 0.964, 0.3168, 0.6231], ["O", 0.8902, 0.6697, 0.227], ["O", 0.4335, 0.961, 0.8267], ["B", 0.9249, 0.1537, 0.781], ["O", 0.4575, 0.1542, 0.4539], ["O", 0.7963, 0.3267, 0.8117], ["O", 0.9153, 0.3511, 0.7059], ["O", 0.8745, 0.0763, 0.3827], ["O", 0.6067, 0.4504, 0.2664], ["O", 0.0386, 0.3272, 0.479], ["B", 0.1511, 0.4263, 0.4664], ["O", 0.6142, 0.9607, 0.7063], ["Si", 0.9628, 0.7348, 0.6328], ["B", 0.5534, 0.0624, 0.8377], ["O", 0.0445, 0.5499, 0.738], ["O", 0.3725, 0.8695, 0.7122], ["O", 0.6543, 0.3981, 0.8263], ["B", 0.4404, 0.0369, 0.4442], ["Si", 0.5812, 0.2326, 0.6717], ["O", 0.8038, 0.096, 0.7625], ["O", 0.486, 0.2649, 0.3301], ["O", 0.4962, 0.483, 0.3389], ["O", 0.0726, 0.5393, 0.3636], ["O", 0.3645, 0.5549, 0.8743], ["Si", 0.1343, 0.8846, 0.778], ["O", 0.1648, 0.7843, 0.3477], ["O", 0.6488, 0.2179, 0.5105], ["O", 0.7691, 0.4456, 0.218], ["O", 0.7118, 0.5052, 0.6502], ["O", 0.9898, 0.0907, 0.7735], ["O", 0.9651, 0.9465, 0.369], ["B", 0.7353, 0.5707, 0.6103], ["Si", 0.7646, 0.8039, 0.6716], ["O", 0.6375, 0.3513, 0.7073], ["O", 0.2426, 0.193, 0.3323], ["B", 0.4364, 0.6861, 0.4262], ["B", 0.6534, 0.3702, 0.2349], ["B", 0.3139, 0.5422, 0.8364], ["O", 0.4816, 0.9391, 0.63], ["O", 0.7928, 0.904, 0.7121], ["O", 0.588, 0.5425, 0.8701], ["O", 0.4699, 0.7764, 0.2488], ["O", 0.6471, 0.7761, 0.5525], ["O", 0.263, 0.5262, 0.7953], ["Si", 0.8518, 0.2543, 0.6633], ["Si", 0.7627, 0.0182, 0.7148], ["B", 0.4188, 0.9057, 0.5885], ["O", 0.2994, 0.8438, 0.2681], ["O", 0.5479, 0.0177, 0.2542], ["B", 0.0885, 0.1468, 0.8853], ["O", 0.0351, 0.7533, 0.7528], ["O", 0.5649, 0.6355, 0.2486], ["O", 0.8208, 0.5462, 0.7245], ["O", 0.4458, 0.2897, 0.8782], ["O", 0.7329, 0.8771, 0.348], ["O", 0.9411, 0.3733, 0.4165], ["O", 0.6601, 0.0073, 0.3813], ["Si", 0.2166, 0.88, 0.3023], ["O", 0.4174, 0.9576, 0.482], ["H", 0.5989, 0.5243, 0.2543], ["H", 0.428, 0.2107, 0.2384], ["H", 0.0647, 0.6158, 0.2124], ["H", 0.5545, 0.0989, 0.2457], ["H", 0.9695, 0.208, 0.8983], ["H", 0.7175, 0.107, 0.8699], ["H", 0.5234, 0.5637, 0.8778], ["H", 0.0423, 0.466, 0.8858]]}, "definitions": "The barrier for holes is the channel's valence edge less the insulator's, and that for electrons is the insulator's conduction edge less the channel's. By our own rule, the glass's valence edge passes over one filled level for every 20 anions, which in oxides usually puts it 0.2 to 0.7 eV under the highest, and with nitrogen can put it further. Its conduction edge passes over up to as many empty levels that are spread over fewer than ten atoms.", "run_times": ["r²SCAN and HSE06 on the channel in our DFT code, 2 runs (3 to 12 atoms): 17 to 235 s each on 16 vCPUs (AMD EPYC, Intel Xeon).", "melt, quench and vibrations of the glass with PET-MAD, 6 runs (121 atoms): 1,122 to 1,188 s each on 4 vCPUs (Intel Xeon).", "r²SCAN relaxation of the glass in our DFT code, 6 runs (121 atoms): 136 to 361 s each on 16 vCPUs (AMD EPYC, Intel Xeon).", "levels of the glass in our DFT code, once with HSE06 and twice with dielectric-dependent PBE0, 6 runs (121 atoms): 180 to 384 s each on 16 vCPUs (AMD EPYC, Intel Xeon).", "melt and quench of the film with PET-MAD, 16 runs (177 atoms): 1,316 to 3,251 s each on 4 vCPUs (AMD EPYC, Intel Xeon).", "relaxation of the sheet on the film with PET-MAD and D3, 16 runs (213 atoms): 492 to 1,033 s each on 4 vCPUs (AMD EPYC, Intel Xeon).", "r²SCAN+rVV10 relaxation of the stack in our DFT code, 16 runs (213 atoms): 92 to 293 s each on 16 vCPUs (AMD EPYC, Intel Xeon)."]}